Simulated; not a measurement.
{"formula": "K2HfH6", "space_group": "P-62m", "property": "point defect", "of": {"defect": "K vacancy"}, "method": {"name": "HSE06 supercell at one k-point, with the atoms held where r²SCAN left them after a search in PBEsol, and corrected for its size", "program": "VASP 6.6.1, with our DFT code for the band gap and the permittivities, and pydefect 0.10.1 for the correction"}, "notes": ["Charges from +3 to −1 were calculated, in a supercell of 81 atoms whose images lie 9.8 Å apart. There, at one mean-value k-point, away from Γ, VASP relaxed 15 defect structures with PBEsol, and then, with r²SCAN, the best at each charge that the defect held. A relaxation stops, often at its first step in the second functional, once it is predicted to gain under 4 meV more in the first or 8 meV in the second, and that gain is counted. One that runs out of steps may have up to 50 meV left. The size correction (after Kumagai and Oba) uses a static permittivity of 5.9 to 8.9 by axis.", "Only the nearest neighbours are listed, so longer bonds may be left out.", "The remaining notes are on the crystal's structure and ground state.", "The gap in r²SCAN is typically 20 to 30% too narrow, by our tests."], "caution": "Some of these results are doubtful; see the notes after them.", "values": {"host_band_gap_eV": 4.88, "stable_charges": [3, 1, -1], "further_charges_may_be_stable": true, "transition_levels": [{"charges": "+3/+1", "above_valence_band_eV": 1.35, "below_conduction_band_eV": 3.54}, {"charges": "+1/-1", "above_valence_band_eV": 1.78, "below_conduction_band_eV": 3.11}]}, "structure": {"cell": {"a": 6.318, "c": 3.257}, "sites": [["K", "2c", "1/3", "2/3", 0], ["Hf", "1b", 0, 0, 0.5], ["H", "3f", 0.1972, 0, 0], ["H", "3g", 0.6916, 0, 0.5]], "relaxed_in": "r²SCAN", "starting_structure": "a guess, made by putting other elements into another crystal's structure, and relaxing or resizing it with learned potentials"}, "ground_state": {"method": "r²SCAN", "program": "our DFT code", "energy_above_hull_meV_per_atom": 0, "magnetic_order": "none"}, "notes_on_the_results": {"notes": ["VASP then ran HSE06 on five of the defect's structures and on the perfect cell, with the atoms held. Those are the states that were stable in r²SCAN or might become so, and the hybrid hasn't tested any other charge. The valence-band top is the perfect cell's highest level, moved by r²SCAN's step from its k-point to the true top, and the gap of 4.9 eV is HSE06's by our DFT code. These values leave out spin–orbit coupling, which narrows the ground state's gap by 0.10 eV.", "As the Fermi level rises through the gap, the defect's charge goes from +3 to +1, then −1. (+3/+1) lies 1.35 eV above the valence-band top and 3.54 eV below the conduction-band bottom. It takes more than one electron at once (negative U), and there the charge +2 lies 0.51 eV higher. (+1/−1) lies 1.78 eV above the valence-band top and 3.11 eV below the conduction-band bottom. It takes more than one electron at once (negative U), and there the charge 0 lies 0.37 eV higher.", "Counting from the valence-band top, the study from r²SCAN's energies, in the same gap, has (+3/+1) at 1.30 eV; (+1/−1) at 1.75 eV.", "At a charge of −1, its 9 nearest H (at first 2.64 to 2.73 Å away) move about 0.1 Å outwards. At a charge of +1, one H atom nearby moves 2.2 Å, and then has 1 H at 0.86 Å. At a charge of +3, one H atom nearby moves 2.3 Å, and then has 2 H at 1.83 to 2.08 Å and 2 Hf at 2.08 Å, while 2 other H atoms move 1.9 Å, and 4 atoms have between them formed 2 H–H bonds of 0.81 Å.", "At a charge of +1, HSE06 leaves a force of 1.0 eV/Å, net of any in the perfect cell, on an atom, so that state might gain up to some tenths of an eV by relaxing.", "The study in r²SCAN has these doubts, which the hybrid hasn't tested. With the Fermi level at the valence-band top, Hf on K's site and a distant vacancy of Hf together cost 3.6 eV less, so there this vacancy may turn into such a pair.", "HSE06 often makes so wide a gap too narrow, by a few tenths of an eV or, in the widest, by over 2 eV, so levels may lie further from one edge or both than is given, and one just inside the true gap may be missed."], "on_the_method": {"known_error": "This sort of defect wasn't checked systematically, but donors' levels deeper than 0.1 eV were 0.3 eV from measured ones on average, and anion vacancies' 0.5 eV."}}, "run_times": {"this_property": ["Our DFT code, r²SCAN single point (9 atoms, 112 k-points): 7 s on 4 vCPUs (Intel Xeon).", "Our DFT code, HSE06 single point with band energies (9 atoms, 54 k-points, bands at 4 k-points): 17 s on 16 vCPUs (Intel Xeon).", "Our DFT code, r²SCAN single point with band energies (9 atoms, 225 k-points, bands at 4 k-points): 13 s on 4 vCPUs (Intel Xeon).", "Our DFT code, r²SCAN DFPT Γ-point phonons, permittivity and Born charges with their ground state (9 atoms, 112 k-points, further k-points of its own for the field's response): 12 s on 16 vCPUs (Intel Xeon).", "pydefect, finite-size charge corrections, 20 runs: 2 to 3 s each on 4 vCPUs, summing to 45 s.", "Its runs, timed or not, include those on the perfect crystal, and the semilocal search for the defect's structures."]}}